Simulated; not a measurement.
{"material": "amorphous Dy₀.₈Zr₀.₂O₁.₆ on GaN", "family": "amorphous insulators on GaN and silicon carbide", "design": {"channel": "GaN", "host": "Dy", "guest": "Zr", "share": 0.2, "nitrogen": 0}, "what": "one periodic stack of partly crystallised Dy₀.₈Zr₀.₂O₁.₆ and GaN(0001), with two interfaces", "formula": "Dy32Ga120Zr8H18N120O73", "method": "Quenched from the melt with the learned potential PET-MAD, and partly relaxed in r²SCAN (our DFT code) with the channel's inner planes held. The barriers use this stack's line-up, HSE06 edges for the channel, and dielectric-dependent PBE0 edges for the vibrating glass. The channel is two mirrored halves, whose backs are capped with hydrogen and face each other across a gap.", "check_against_measurements": {"summary": "Barriers for holes were compared with 18 photoemission values from three groups, mostly of simple oxides on GaN. A change of insulator within one group's values was 0.63 eV off, against 1.03 eV for predicting no change, but among the metal oxides alone it was hardly better than predicting no change. Barriers for electrons failed the same check (1.6 eV off, no better than no change), and oxynitrides, the interface's own dipole and the other properties are unchecked.", "properties": {"barrier for holes": {"bar": "missed, with an error in a change of 0.63 eV, where 0.5 was allowed and predicting no change gives 1.03", "least_change_taken_as_resolved": "0.65 eV"}}, "failed": {"barrier for electrons": "an error in a change of 1.63 eV, against a bar of 0.50 and 1.60 for predicting no change"}}, "known_limit": "Against 12 measured cases on GaN and SiC, ten of this method's conduction edges were within about 0.8 eV, as often high as low. MgO's was about 3 eV too low, and that of an oxide of Al and Ti 1.5 eV too high. So a change in the barrier for electrons between insulators was no better than predicting none. Where our DFT code holds a lanthanide's 4f shell in the core, it uses pslibrary's PAW files with an added f projector. That projector was set by agreement with VASP, so a repeat in VASP isn't wholly independent.", "caveats": ["The learned potential treated Dy as Y. DFT has Dy with its 4f shell in the core, so the edges leave out any 4f levels.", "By our own rule, a cell is partly crystallised if its cations' strongest Bragg peak is over half a perfect crystal's. Glassy ones have 0.15 to 0.4 of it, and some lie between.", "The hybrid's gaps of these glasses can miss those of real films by about 2 eV either way. Silica's is 9.9 eV against a measured 8.9 (Afanas'ev and Stesmans, 2000), and MgO's barriers on GaN are 2.3 eV for holes and 0.1 for electrons, against a measured 1.2 and 2.8 (Supardan and colleagues, 2019)."], "quench_ps": 13.8, "partly_crystallised": true, "strongest_bragg_peak_of_the_cations": 0.794, "barriers_ev": {"electrons": 1.158, "holes": 1.555}, "r2scan_gap_at_one_k_point_ev": 2.197, "largest_force_left_ev_angstrom": 0.081, "structure_from_learned_potential": {"lattice_angstrom": [[9.567, 5.524, 0.0], [-9.567, 5.524, 0.0], [0.0, 0.0, 45.456]], "sites_fractional": [["Ga", 0.9976, 0.5023, 0.62], ["Ga", 0.1642, 0.8348, 0.6078], ["Ga", 0.0, 0.0034, 0.6189], ["Ga", 0.1725, 0.3362, 0.6194], ["Ga", 0.3334, 0.6698, 0.6185], ["Ga", 0.3383, 0.1714, 0.6185], ["Ga", 0.5052, 0.5001, 0.6169], ["Ga", 0.6571, 0.8282, 0.6179], ["Ga", 0.4996, 0.9998, 0.6173], ["Ga", 0.6706, 0.3292, 0.6192], ["Ga", 0.8283, 0.668, 0.6175], ["Ga", 0.836, 0.1662, 0.6187], ["N", 0.1643, 0.666, 0.6034], ["N", 0.3331, 0.0024, 0.6028], ["N", 0.1686, 0.1682, 0.6041], ["N", 0.3359, 0.5032, 0.6042], ["N", 0.4951, 0.8331, 0.6025], ["N", 0.5051, 0.3324, 0.6032], ["N", 0.6657, 0.668, 0.6021], ["N", 0.8306, 0.9969, 0.6042], ["N", 0.6685, 0.1639, 0.6034], ["N", 0.833, 0.5014, 0.6043], ["N", 0.9975, 0.8358, 0.6028], ["N", 0.0034, 0.3371, 0.605], ["Ga", 0.1664, 0.6637, 0.5595], ["Ga", 0.336, 0.003, 0.5592], ["Ga", 0.167, 0.1671, 0.561], ["Ga", 0.3336, 0.5001, 0.5609], ["Ga", 0.4996, 0.8331, 0.5602], ["Ga", 0.5014, 0.3335, 0.5605], ["Ga", 0.6662, 0.6669, 0.5599], ["Ga", 0.8325, 0.9995, 0.561], ["Ga", 0.6676, 0.1669, 0.5606], ["Ga", 0.833, 0.4997, 0.5611], ["Ga", 0.9969, 0.8338, 0.5592], ["Ga", 0.0006, 0.3337, 0.5614], ["N", 0.0, 0.5, 0.546], ["N", 0.1667, 0.8333, 0.546], ["N", 0.0, 0.0, 0.546], ["N", 0.1667, 0.3333, 0.546], ["N", 0.3333, 0.6667, 0.546], ["N", 0.3333, 0.1667, 0.546], ["N", 0.5, 0.5, 0.546], ["N", 0.6667, 0.8333, 0.546], ["N", 0.5, 0.0, 0.546], ["N", 0.6667, 0.3333, 0.546], ["N", 0.8333, 0.6667, 0.546], ["N", 0.8333, 0.1667, 0.546], ["Ga", 0.0, 0.5, 0.503], ["Ga", 0.1667, 0.8333, 0.503], ["Ga", 0.0, 0.0, 0.503], ["Ga", 0.1667, 0.3333, 0.503], ["Ga", 0.3333, 0.6667, 0.503], ["Ga", 0.3333, 0.1667, 0.503], ["Ga", 0.5, 0.5, 0.503], ["Ga", 0.6667, 0.8333, 0.503], ["Ga", 0.5, 0.0, 0.503], ["Ga", 0.6667, 0.3333, 0.503], ["Ga", 0.8333, 0.6667, 0.503], ["Ga", 0.8333, 0.1667, 0.503], ["N", 0.1667, 0.6667, 0.4889], ["N", 0.3333, 1.0, 0.4889], ["N", 0.1667, 0.1667, 0.4889], ["N", 0.3333, 0.5, 0.4889], ["N", 0.5, 0.8333, 0.4889], ["N", 0.5, 0.3333, 0.4889], ["N", 0.6667, 0.6667, 0.4889], ["N", 0.8333, 1.0, 0.4889], ["N", 0.6667, 0.1667, 0.4889], ["N", 0.8333, 0.5, 0.4889], ["N", 0.0, 0.8333, 0.4889], ["N", 1.0, 0.3333, 0.4889], ["Ga", 0.1667, 0.6667, 0.4458], ["Ga", 0.3333, 1.0, 0.4458], ["Ga", 0.1667, 0.1667, 0.4458], ["Ga", 0.3333, 0.5, 0.4458], ["Ga", 0.5, 0.8333, 0.4458], ["Ga", 0.5, 0.3333, 0.4458], ["Ga", 0.6667, 0.6667, 0.4458], ["Ga", 0.8333, 1.0, 0.4458], ["Ga", 0.6667, 0.1667, 0.4458], ["Ga", 0.8333, 0.5, 0.4458], ["Ga", 0.0, 0.8333, 0.4458], ["Ga", 1.0, 0.3333, 0.4458], ["N", 0.0, 0.5, 0.4318], ["N", 0.1667, 0.8333, 0.4318], ["N", 0.0, 0.0, 0.4318], ["N", 0.1667, 0.3333, 0.4318], ["N", 0.3333, 0.6667, 0.4318], ["N", 0.3333, 0.1667, 0.4318], ["N", 0.5, 0.5, 0.4318], ["N", 0.6667, 0.8333, 0.4318], ["N", 0.5, 0.0, 0.4318], ["N", 0.6667, 0.3333, 0.4318], ["N", 0.8333, 0.6667, 0.4318], ["N", 0.8333, 0.1667, 0.4318], ["Ga", 0.0, 0.5, 0.3887], ["Ga", 0.1667, 0.8333, 0.3887], ["Ga", 0.0, 0.0, 0.3887], ["Ga", 0.1667, 0.3333, 0.3887], ["Ga", 0.3333, 0.6667, 0.3887], ["Ga", 0.3333, 0.1667, 0.3887], ["Ga", 0.5, 0.5, 0.3887], ["Ga", 0.6667, 0.8333, 0.3887], ["Ga", 0.5, 0.0, 0.3887], ["Ga", 0.6667, 0.3333, 0.3887], ["Ga", 0.8333, 0.6667, 0.3887], ["Ga", 0.8333, 0.1667, 0.3887], ["N", 0.1667, 0.6667, 0.3746], ["N", 0.3333, 1.0, 0.3746], ["N", 0.1667, 0.1667, 0.3746], ["N", 0.3333, 0.5, 0.3746], ["N", 0.5, 0.8333, 0.3746], ["N", 0.5, 0.3333, 0.3746], ["N", 0.6667, 0.6667, 0.3746], ["N", 0.8333, 1.0, 0.3746], ["N", 0.6667, 0.1667, 0.3746], ["N", 0.8333, 0.5, 0.3746], ["N", 0.0, 0.8333, 0.3746], ["N", 1.0, 0.3333, 0.3746], ["H", 0.3333, 1.0, 0.3522], ["H", 0.1667, 0.1667, 0.3522], ["H", 0.3333, 0.5, 0.3522], ["H", 0.5, 0.8333, 0.3522], ["H", 0.6667, 0.6667, 0.3522], ["H", 0.6667, 0.1667, 0.3522], ["H", 0.8333, 0.5, 0.3522], ["H", 0.0, 0.8333, 0.3522], ["H", 1.0, 0.3333, 0.3522], ["Ga", 0.0002, 0.4992, 0.0005], ["Ga", 0.1576, 0.827, 0.9982], ["Ga", 0.9991, 0.9987, 0.9995], ["Ga", 0.1735, 0.329, 0.9998], ["Ga", 0.3276, 0.6687, 0.9996], ["Ga", 0.3353, 0.1625, 0.998], ["Ga", 0.4995, 0.4976, 0.9988], ["Ga", 0.6594, 0.8286, 0.0009], ["Ga", 0.5017, 0.9972, 0.0005], ["Ga", 0.6721, 0.329, 0.9996], ["Ga", 0.8285, 0.6693, 0.9986], ["Ga", 0.8362, 0.1639, 0.0016], ["N", 0.1625, 0.6659, 0.0145], ["N", 0.3305, 0.9939, 0.0125], ["N", 0.1691, 0.1616, 0.014], ["N", 0.3341, 0.5016, 0.0132], ["N", 0.4959, 0.8306, 0.015], ["N", 0.5022, 0.3304, 0.0127], ["N", 0.6628, 0.6633, 0.0143], ["N", 0.8305, 0.9946, 0.0142], ["N", 0.6682, 0.1631, 0.0148], ["N", 0.8328, 0.5017, 0.0131], ["N", 0.9964, 0.8316, 0.0138], ["N", 0.0045, 0.3327, 0.0137], ["Ga", 0.1665, 0.6672, 0.0571], ["Ga", 0.3324, 0.999, 0.0562], ["Ga", 0.1672, 0.1658, 0.0568], ["Ga", 0.3338, 0.5006, 0.0565], ["Ga", 0.4994, 0.833, 0.0574], ["Ga", 0.5001, 0.3329, 0.0562], ["Ga", 0.6664, 0.6659, 0.057], ["Ga", 0.8332, 0.9989, 0.0571], ["Ga", 0.6667, 0.1663, 0.0574], ["Ga", 0.8333, 0.5007, 0.0565], ["Ga", 0.9998, 0.833, 0.0566], ["Ga", 0.0013, 0.3338, 0.0569], ["N", 0.0, 0.5, 0.0712], ["N", 0.1667, 0.8333, 0.0712], ["N", 0.0, 0.0, 0.0712], ["N", 0.1667, 0.3333, 0.0712], ["N", 0.3333, 0.6667, 0.0712], ["N", 0.3333, 0.1667, 0.0712], ["N", 0.5, 0.5, 0.0712], ["N", 0.6667, 0.8333, 0.0712], ["N", 0.5, 0.0, 0.0712], ["N", 0.6667, 0.3333, 0.0712], ["N", 0.8333, 0.6667, 0.0712], ["N", 0.8333, 0.1667, 0.0712], ["Ga", 0.0, 0.5, 0.1143], ["Ga", 0.1667, 0.8333, 0.1143], ["Ga", 0.0, 0.0, 0.1143], ["Ga", 0.1667, 0.3333, 0.1143], ["Ga", 0.3333, 0.6667, 0.1143], ["Ga", 0.3333, 0.1667, 0.1143], ["Ga", 0.5, 0.5, 0.1143], ["Ga", 0.6667, 0.8333, 0.1143], ["Ga", 0.5, 0.0, 0.1143], ["Ga", 0.6667, 0.3333, 0.1143], ["Ga", 0.8333, 0.6667, 0.1143], ["Ga", 0.8333, 0.1667, 0.1143], ["N", 0.1667, 0.6667, 0.1284], ["N", 0.3333, 1.0, 0.1284], ["N", 0.1667, 0.1667, 0.1284], ["N", 0.3333, 0.5, 0.1284], ["N", 0.5, 0.8333, 0.1284], ["N", 0.5, 0.3333, 0.1284], ["N", 0.6667, 0.6667, 0.1284], ["N", 0.8333, 1.0, 0.1284], ["N", 0.6667, 0.1667, 0.1284], ["N", 0.8333, 0.5, 0.1284], ["N", 0.0, 0.8333, 0.1284], ["N", 1.0, 0.3333, 0.1284], ["Ga", 0.1667, 0.6667, 0.1714], ["Ga", 0.3333, 1.0, 0.1714], ["Ga", 0.1667, 0.1667, 0.1714], ["Ga", 0.3333, 0.5, 0.1714], ["Ga", 0.5, 0.8333, 0.1714], ["Ga", 0.5, 0.3333, 0.1714], ["Ga", 0.6667, 0.6667, 0.1714], ["Ga", 0.8333, 1.0, 0.1714], ["Ga", 0.6667, 0.1667, 0.1714], ["Ga", 0.8333, 0.5, 0.1714], ["Ga", 0.0, 0.8333, 0.1714], ["Ga", 1.0, 0.3333, 0.1714], ["N", 0.0, 0.5, 0.1855], ["N", 0.1667, 0.8333, 0.1855], ["N", 0.0, 0.0, 0.1855], ["N", 0.1667, 0.3333, 0.1855], ["N", 0.3333, 0.6667, 0.1855], ["N", 0.3333, 0.1667, 0.1855], ["N", 0.5, 0.5, 0.1855], ["N", 0.6667, 0.8333, 0.1855], ["N", 0.5, 0.0, 0.1855], ["N", 0.6667, 0.3333, 0.1855], ["N", 0.8333, 0.6667, 0.1855], ["N", 0.8333, 0.1667, 0.1855], ["Ga", 0.0, 0.5, 0.2285], ["Ga", 0.1667, 0.8333, 0.2285], ["Ga", 0.0, 0.0, 0.2285], ["Ga", 0.1667, 0.3333, 0.2285], ["Ga", 0.3333, 0.6667, 0.2285], ["Ga", 0.3333, 0.1667, 0.2285], ["Ga", 0.5, 0.5, 0.2285], ["Ga", 0.6667, 0.8333, 0.2285], ["Ga", 0.5, 0.0, 0.2285], ["Ga", 0.6667, 0.3333, 0.2285], ["Ga", 0.8333, 0.6667, 0.2285], ["Ga", 0.8333, 0.1667, 0.2285], ["N", 0.1667, 0.6667, 0.2426], ["N", 0.3333, 1.0, 0.2426], ["N", 0.1667, 0.1667, 0.2426], ["N", 0.3333, 0.5, 0.2426], ["N", 0.5, 0.8333, 0.2426], ["N", 0.5, 0.3333, 0.2426], ["N", 0.6667, 0.6667, 0.2426], ["N", 0.8333, 1.0, 0.2426], ["N", 0.6667, 0.1667, 0.2426], ["N", 0.8333, 0.5, 0.2426], ["N", 0.0, 0.8333, 0.2426], ["N", 1.0, 0.3333, 0.2426], ["H", 0.3333, 1.0, 0.2651], ["H", 0.1667, 0.1667, 0.2651], ["H", 0.3333, 0.5, 0.2651], ["H", 0.5, 0.8333, 0.2651], ["H", 0.6667, 0.6667, 0.2651], ["H", 0.6667, 0.1667, 0.2651], ["H", 0.8333, 0.5, 0.2651], ["H", 0.0, 0.8333, 0.2651], ["H", 1.0, 0.3333, 0.2651], ["O", 0.3206, 0.6921, 0.9593], ["O", 0.9647, 0.9577, 0.8966], ["Dy", 0.9046, 0.1139, 0.8753], ["Dy", 0.0182, 0.3473, 0.6838], ["O", 0.9246, 0.8068, 0.7117], ["O", 0.2237, 0.8327, 0.8406], ["Dy", 0.4039, 0.0462, 0.7413], ["Zr", 0.0406, 0.869, 0.747], ["Dy", 0.5381, 0.3412, 0.9344], ["Dy", 0.9088, 0.6172, 0.6898], ["Dy", 0.2121, 0.6559, 0.8623], ["O", 0.7283, 0.4916, 0.7173], ["Dy", 0.7654, 0.3522, 0.7481], ["O", 0.0731, 0.2526, 0.7831], ["O", 0.1944, 0.4536, 0.8452], ["O", 0.6334, 0.8106, 0.9606], ["O", 0.6954, 0.4407, 0.7827], ["O", 0.4296, 0.4223, 0.8392], ["O", 0.1328, 0.8099, 0.9572], ["O", 0.8221, 0.6896, 0.9576], ["O", 0.8436, 0.7219, 0.7683], ["Dy", 0.8101, 0.8611, 0.9328], ["O", 0.742, 0.4924, 0.9022], ["O", 0.9902, 0.5247, 0.8337], ["Dy", 0.6607, 0.1066, 0.6869], ["Dy", 0.6281, 0.5655, 0.7512], ["Dy", 0.0684, 0.8739, 0.8679], ["O", 0.9934, 0.0012, 0.9588], ["O", 0.8622, 0.2778, 0.9036], ["O", 0.7263, 0.978, 0.779], ["O", 0.5361, 0.0099, 0.8537], ["O", 0.353, 0.1767, 0.6587], ["O", 0.4985, 0.4945, 0.9578], ["Dy", 0.567, 0.8386, 0.7464], ["Dy", 0.505, 0.3055, 0.8071], ["Dy", 0.8291, 0.3957, 0.869], ["O", 0.5186, 0.4949, 0.6569], ["O", 0.5762, 0.6964, 0.7817], ["O", 0.1136, 0.2674, 0.9011], ["Dy", 0.4205, 0.5796, 0.6839], ["Zr", 0.0129, 0.3837, 0.8048], ["Dy", 0.8011, 0.8619, 0.6836], ["O", 0.8635, 0.2686, 0.7197], ["O", 0.5184, 0.9994, 0.9593], ["O", 0.8745, 0.2468, 0.8393], ["O", 0.4313, 0.7189, 0.8426], ["O", 0.2237, 0.9926, 0.7129], ["O", 0.8344, 0.6974, 0.657], ["Zr", 0.2962, 0.931, 0.8026], ["Zr", 0.2485, 0.3245, 0.8659], ["O", 0.6206, 0.8031, 0.6574], ["O", 0.3143, 0.675, 0.659], ["Dy", 0.3988, 0.563, 0.8099], ["O", 0.4774, 0.9922, 0.6573], ["O", 0.3795, 0.3699, 0.7116], ["O", 0.0494, 0.6735, 0.8902], ["O", 0.9724, 0.9952, 0.7645], ["Zr", 0.1774, 0.6477, 0.7543], ["Zr", 0.6849, 0.1349, 0.9339], ["O", 0.7106, 0.9914, 0.9062], ["Dy", 0.123, 0.0978, 0.8032], ["O", 0.4155, 0.403, 0.7773], ["O", 0.8492, 0.1688, 0.9607], ["O", 0.3623, 0.8301, 0.7703], ["Zr", 0.5643, 0.8542, 0.8722], ["Dy", 0.6841, 0.0892, 0.8148], ["Dy", 0.9033, 0.6244, 0.8029], ["O", 0.1862, 0.3392, 0.6604], ["O", 0.0003, 0.8862, 0.8215], ["O", 0.8339, 0.2422, 0.7804], ["Dy", 0.1689, 0.1221, 0.9298], ["Zr", 0.894, 0.1272, 0.7496], ["O", 0.6823, 0.3086, 0.6592], ["O", 0.8484, 0.1702, 0.6594], ["O", 0.5847, 0.6885, 0.7178], ["O", 0.2167, 0.5244, 0.7844], ["Dy", 0.183, 0.1483, 0.6864], ["O", 0.5782, 0.2076, 0.7195], ["O", 0.1826, 0.31, 0.9596], ["O", 0.0024, 0.0062, 0.6594], ["O", 0.1111, 0.7729, 0.7793], ["O", 0.3165, 0.1101, 0.8278], ["O", 0.348, 0.1592, 0.957], ["O", 0.3983, 0.3179, 0.8941], ["O", 0.7509, 0.6457, 0.8335], ["Dy", 0.0283, 0.3394, 0.9387], ["O", 0.2437, 0.5495, 0.7229], ["O", 0.0708, 0.2117, 0.7203], ["O", 0.099, 0.1558, 0.8481], ["O", 0.4602, 0.9132, 0.7146], ["O", 0.002, 0.5174, 0.661], ["Dy", 0.5387, 0.3441, 0.6849], ["O", 0.5058, 0.1029, 0.7895], ["Dy", 0.7836, 0.8336, 0.8046], ["Dy", 0.4629, 0.6508, 0.9361], ["Dy", 0.9418, 0.6197, 0.9336], ["O", 0.237, 0.0346, 0.7721], ["O", 0.7414, 0.9444, 0.8432], ["Dy", 0.6183, 0.5332, 0.8695], ["O", 0.9805, 0.5036, 0.7713], ["O", 0.6245, 0.3222, 0.8484], ["O", 0.6877, 0.3093, 0.9592], ["O", 0.754, 0.9909, 0.7185], ["O", 0.3807, 0.7704, 0.8995], ["O", 0.0032, 0.4991, 0.9595], ["O", 0.6055, 0.7012, 0.8958], ["Dy", 0.3233, 0.8859, 0.9334], ["Dy", 0.2457, 0.3762, 0.747], ["O", 0.1081, 0.7084, 0.7187], ["Dy", 0.4365, 0.1253, 0.8702], ["Dy", 0.3002, 0.8383, 0.683], ["O", 0.5511, 0.1647, 0.91], ["O", 0.2464, 0.9962, 0.8984]]}, "structure_after_r2scan": {"lattice_angstrom": [[9.567, 5.524, 0.0], [-9.567, 5.524, 0.0], [0.0, 0.0, 45.456]], "sites_fractional": [["Ga", 0.9982, 0.5035, 0.6198], ["Ga", 0.1655, 0.8356, 0.6079], ["Ga", 0.0015, 0.004, 0.6194], ["Ga", 0.1724, 0.3358, 0.6191], ["Ga", 0.3343, 0.6691, 0.6185], ["Ga", 0.3388, 0.172, 0.6189], ["Ga", 0.5058, 0.5001, 0.6168], ["Ga", 0.6585, 0.828, 0.6183], ["Ga", 0.4991, 0.9992, 0.6176], ["Ga", 0.6708, 0.3294, 0.6193], ["Ga", 0.8295, 0.6689, 0.6181], ["Ga", 0.8338, 0.1639, 0.6182], ["N", 0.1657, 0.6666, 0.6035], ["N", 0.334, 0.0036, 0.6029], ["N", 0.1694, 0.1683, 0.6041], ["N", 0.3364, 0.503, 0.6041], ["N", 0.4965, 0.8332, 0.6028], ["N", 0.5055, 0.3326, 0.6033], ["N", 0.6669, 0.6684, 0.6023], ["N", 0.8316, 0.9963, 0.6043], ["N", 0.6677, 0.1636, 0.6034], ["N", 0.8333, 0.502, 0.6044], ["N", 0.9985, 0.8364, 0.6031], ["N", 0.0023, 0.3366, 0.6052], ["Ga", 0.1666, 0.6638, 0.5596], ["Ga", 0.3362, 0.0034, 0.5594], ["Ga", 0.1671, 0.1671, 0.5611], ["Ga", 0.3338, 0.5001, 0.5609], ["Ga", 0.5, 0.8333, 0.5604], ["Ga", 0.5014, 0.3335, 0.5607], ["Ga", 0.6664, 0.6671, 0.5601], ["Ga", 0.8326, 0.9992, 0.5611], ["Ga", 0.6673, 0.1668, 0.5606], ["Ga", 0.8328, 0.4999, 0.5612], ["Ga", 0.9968, 0.8339, 0.5595], ["Ga", 0.0004, 0.3336, 0.5614], ["N", 0.0, 0.5, 0.546], ["N", 0.1667, 0.8333, 0.546], ["N", 0.0, 0.0, 0.546], ["N", 0.1667, 0.3333, 0.546], ["N", 0.3333, 0.6667, 0.546], ["N", 0.3333, 0.1667, 0.546], ["N", 0.5, 0.5, 0.546], ["N", 0.6667, 0.8333, 0.546], ["N", 0.5, 0.0, 0.546], ["N", 0.6667, 0.3333, 0.546], ["N", 0.8333, 0.6667, 0.546], ["N", 0.8333, 0.1667, 0.546], ["Ga", 0.0, 0.5, 0.503], ["Ga", 0.1667, 0.8333, 0.503], ["Ga", 0.0, 0.0, 0.503], ["Ga", 0.1667, 0.3333, 0.503], ["Ga", 0.3333, 0.6667, 0.503], ["Ga", 0.3333, 0.1667, 0.503], ["Ga", 0.5, 0.5, 0.503], ["Ga", 0.6667, 0.8333, 0.503], ["Ga", 0.5, 0.0, 0.503], ["Ga", 0.6667, 0.3333, 0.503], ["Ga", 0.8333, 0.6667, 0.503], ["Ga", 0.8333, 0.1667, 0.503], ["N", 0.1667, 0.6667, 0.4889], ["N", 0.3333, 1.0, 0.4889], ["N", 0.1667, 0.1667, 0.4889], ["N", 0.3333, 0.5, 0.4889], ["N", 0.5, 0.8333, 0.4889], ["N", 0.5, 0.3333, 0.4889], ["N", 0.6667, 0.6667, 0.4889], ["N", 0.8333, 1.0, 0.4889], ["N", 0.6667, 0.1667, 0.4889], ["N", 0.8333, 0.5, 0.4889], ["N", 0.0, 0.8333, 0.4889], ["N", 1.0, 0.3333, 0.4889], ["Ga", 0.1667, 0.6667, 0.4458], ["Ga", 0.3333, 1.0, 0.4458], ["Ga", 0.1667, 0.1667, 0.4458], ["Ga", 0.3333, 0.5, 0.4458], ["Ga", 0.5, 0.8333, 0.4458], ["Ga", 0.5, 0.3333, 0.4458], ["Ga", 0.6667, 0.6667, 0.4458], ["Ga", 0.8333, 1.0, 0.4458], ["Ga", 0.6667, 0.1667, 0.4458], ["Ga", 0.8333, 0.5, 0.4458], ["Ga", 0.0, 0.8333, 0.4458], ["Ga", 1.0, 0.3333, 0.4458], ["N", 0.0, 0.5, 0.4318], ["N", 0.1667, 0.8333, 0.4318], ["N", 0.0, 0.0, 0.4318], ["N", 0.1667, 0.3333, 0.4318], ["N", 0.3333, 0.6667, 0.4318], ["N", 0.3333, 0.1667, 0.4318], ["N", 0.5, 0.5, 0.4318], ["N", 0.6667, 0.8333, 0.4318], ["N", 0.5, 0.0, 0.4318], ["N", 0.6667, 0.3333, 0.4318], ["N", 0.8333, 0.6667, 0.4318], ["N", 0.8333, 0.1667, 0.4318], ["Ga", 0.0, 0.5, 0.3887], ["Ga", 0.1667, 0.8333, 0.3887], ["Ga", 0.0, 0.0, 0.3887], ["Ga", 0.1667, 0.3333, 0.3887], ["Ga", 0.3333, 0.6667, 0.3887], ["Ga", 0.3333, 0.1667, 0.3887], ["Ga", 0.5, 0.5, 0.3887], ["Ga", 0.6667, 0.8333, 0.3887], ["Ga", 0.5, 0.0, 0.3887], ["Ga", 0.6667, 0.3333, 0.3887], ["Ga", 0.8333, 0.6667, 0.3887], ["Ga", 0.8333, 0.1667, 0.3887], ["N", 0.1667, 0.6667, 0.3746], ["N", 0.3333, 1.0, 0.3746], ["N", 0.1667, 0.1667, 0.3746], ["N", 0.3333, 0.5, 0.3746], ["N", 0.5, 0.8333, 0.3746], ["N", 0.5, 0.3333, 0.3746], ["N", 0.6667, 0.6667, 0.3746], ["N", 0.8333, 1.0, 0.3746], ["N", 0.6667, 0.1667, 0.3746], ["N", 0.8333, 0.5, 0.3746], ["N", 0.0, 0.8333, 0.3746], ["N", 1.0, 0.3333, 0.3746], ["H", 0.3333, 1.0, 0.3522], ["H", 0.1667, 0.1667, 0.3522], ["H", 0.3333, 0.5, 0.3522], ["H", 0.5, 0.8333, 0.3522], ["H", 0.6667, 0.6667, 0.3522], ["H", 0.6667, 0.1667, 0.3522], ["H", 0.8333, 0.5, 0.3522], ["H", 0.0, 0.8333, 0.3522], ["H", 1.0, 0.3333, 0.3522], ["Ga", 0.0005, 0.5014, 0.0006], ["Ga", 0.1586, 0.8286, 0.9979], ["Ga", 0.0001, 0.0005, 0.9992], ["Ga", 0.1737, 0.3306, 0.9996], ["Ga", 0.3281, 0.6708, 0.9994], ["Ga", 0.3347, 0.1632, 0.9977], ["Ga", 0.4994, 0.4996, 0.9987], ["Ga", 0.6595, 0.8298, 0.0008], ["Ga", 0.5025, 0.9986, 0.0006], ["Ga", 0.6719, 0.3307, 0.9994], ["Ga", 0.8293, 0.6719, 0.9986], ["Ga", 0.8358, 0.1648, 0.0014], ["N", 0.163, 0.6677, 0.0145], ["N", 0.3312, 0.9954, 0.0124], ["N", 0.1695, 0.1633, 0.0139], ["N", 0.3342, 0.5033, 0.0131], ["N", 0.4966, 0.832, 0.0151], ["N", 0.5019, 0.3317, 0.0123], ["N", 0.6632, 0.6648, 0.0142], ["N", 0.8313, 0.9961, 0.0139], ["N", 0.669, 0.1654, 0.0147], ["N", 0.8328, 0.5035, 0.0129], ["N", 0.9976, 0.8336, 0.0136], ["N", 0.0043, 0.334, 0.0135], ["Ga", 0.1667, 0.6675, 0.057], ["Ga", 0.3324, 0.9991, 0.0561], ["Ga", 0.1673, 0.166, 0.0567], ["Ga", 0.3337, 0.5009, 0.0564], ["Ga", 0.4994, 0.833, 0.0574], ["Ga", 0.5, 0.333, 0.0561], ["Ga", 0.6663, 0.6661, 0.0569], ["Ga", 0.8332, 0.9991, 0.057], ["Ga", 0.6667, 0.1665, 0.0574], ["Ga", 0.8331, 0.501, 0.0565], ["Ga", 0.9999, 0.8333, 0.0565], ["Ga", 0.0013, 0.3339, 0.0568], ["N", 0.0, 0.5, 0.0712], ["N", 0.1667, 0.8333, 0.0712], ["N", 0.0, 0.0, 0.0712], ["N", 0.1667, 0.3333, 0.0712], ["N", 0.3333, 0.6667, 0.0712], ["N", 0.3333, 0.1667, 0.0712], ["N", 0.5, 0.5, 0.0712], ["N", 0.6667, 0.8333, 0.0712], ["N", 0.5, 0.0, 0.0712], ["N", 0.6667, 0.3333, 0.0712], ["N", 0.8333, 0.6667, 0.0712], ["N", 0.8333, 0.1667, 0.0712], ["Ga", 0.0, 0.5, 0.1143], ["Ga", 0.1667, 0.8333, 0.1143], ["Ga", 0.0, 0.0, 0.1143], ["Ga", 0.1667, 0.3333, 0.1143], ["Ga", 0.3333, 0.6667, 0.1143], ["Ga", 0.3333, 0.1667, 0.1143], ["Ga", 0.5, 0.5, 0.1143], ["Ga", 0.6667, 0.8333, 0.1143], ["Ga", 0.5, 0.0, 0.1143], ["Ga", 0.6667, 0.3333, 0.1143], ["Ga", 0.8333, 0.6667, 0.1143], ["Ga", 0.8333, 0.1667, 0.1143], ["N", 0.1667, 0.6667, 0.1284], ["N", 0.3333, 1.0, 0.1284], ["N", 0.1667, 0.1667, 0.1284], ["N", 0.3333, 0.5, 0.1284], ["N", 0.5, 0.8333, 0.1284], ["N", 0.5, 0.3333, 0.1284], ["N", 0.6667, 0.6667, 0.1284], ["N", 0.8333, 1.0, 0.1284], ["N", 0.6667, 0.1667, 0.1284], ["N", 0.8333, 0.5, 0.1284], ["N", 0.0, 0.8333, 0.1284], ["N", 1.0, 0.3333, 0.1284], ["Ga", 0.1667, 0.6667, 0.1714], ["Ga", 0.3333, 1.0, 0.1714], ["Ga", 0.1667, 0.1667, 0.1714], ["Ga", 0.3333, 0.5, 0.1714], ["Ga", 0.5, 0.8333, 0.1714], ["Ga", 0.5, 0.3333, 0.1714], ["Ga", 0.6667, 0.6667, 0.1714], ["Ga", 0.8333, 1.0, 0.1714], ["Ga", 0.6667, 0.1667, 0.1714], ["Ga", 0.8333, 0.5, 0.1714], ["Ga", 0.0, 0.8333, 0.1714], ["Ga", 1.0, 0.3333, 0.1714], ["N", 0.0, 0.5, 0.1855], ["N", 0.1667, 0.8333, 0.1855], ["N", 0.0, 0.0, 0.1855], ["N", 0.1667, 0.3333, 0.1855], ["N", 0.3333, 0.6667, 0.1855], ["N", 0.3333, 0.1667, 0.1855], ["N", 0.5, 0.5, 0.1855], ["N", 0.6667, 0.8333, 0.1855], ["N", 0.5, 0.0, 0.1855], ["N", 0.6667, 0.3333, 0.1855], ["N", 0.8333, 0.6667, 0.1855], ["N", 0.8333, 0.1667, 0.1855], ["Ga", 0.0, 0.5, 0.2285], ["Ga", 0.1667, 0.8333, 0.2285], ["Ga", 0.0, 0.0, 0.2285], ["Ga", 0.1667, 0.3333, 0.2285], ["Ga", 0.3333, 0.6667, 0.2285], ["Ga", 0.3333, 0.1667, 0.2285], ["Ga", 0.5, 0.5, 0.2285], ["Ga", 0.6667, 0.8333, 0.2285], ["Ga", 0.5, 0.0, 0.2285], ["Ga", 0.6667, 0.3333, 0.2285], ["Ga", 0.8333, 0.6667, 0.2285], ["Ga", 0.8333, 0.1667, 0.2285], ["N", 0.1667, 0.6667, 0.2426], ["N", 0.3333, 1.0, 0.2426], ["N", 0.1667, 0.1667, 0.2426], ["N", 0.3333, 0.5, 0.2426], ["N", 0.5, 0.8333, 0.2426], ["N", 0.5, 0.3333, 0.2426], ["N", 0.6667, 0.6667, 0.2426], ["N", 0.8333, 1.0, 0.2426], ["N", 0.6667, 0.1667, 0.2426], ["N", 0.8333, 0.5, 0.2426], ["N", 0.0, 0.8333, 0.2426], ["N", 1.0, 0.3333, 0.2426], ["H", 0.3333, 1.0, 0.2651], ["H", 0.1667, 0.1667, 0.2651], ["H", 0.3333, 0.5, 0.2651], ["H", 0.5, 0.8333, 0.2651], ["H", 0.6667, 0.6667, 0.2651], ["H", 0.6667, 0.1667, 0.2651], ["H", 0.8333, 0.5, 0.2651], ["H", 0.0, 0.8333, 0.2651], ["H", 1.0, 0.3333, 0.2651], ["O", 0.322, 0.697, 0.9594], ["O", 0.9638, 0.9664, 0.8963], ["Dy", 0.9037, 0.1233, 0.875], ["Dy", 0.0067, 0.3385, 0.6814], ["O", 0.9325, 0.8115, 0.7119], ["O", 0.2189, 0.8388, 0.8405], ["Dy", 0.4079, 0.0525, 0.7419], ["Zr", 0.0497, 0.8827, 0.747], ["Dy", 0.5356, 0.3449, 0.9341], ["Dy", 0.9146, 0.6219, 0.6908], ["Dy", 0.2108, 0.6633, 0.8618], ["O", 0.732, 0.4974, 0.7175], ["Dy", 0.7654, 0.357, 0.7486], ["O", 0.0801, 0.266, 0.7823], ["O", 0.1944, 0.46, 0.8444], ["O", 0.6333, 0.8128, 0.9605], ["O", 0.7045, 0.4555, 0.7835], ["O", 0.4328, 0.4319, 0.8395], ["O", 0.1347, 0.8139, 0.9569], ["O", 0.8245, 0.6958, 0.9577], ["O", 0.8482, 0.7353, 0.7689], ["Dy", 0.8114, 0.8674, 0.9328], ["O", 0.7367, 0.4948, 0.9032], ["O", 0.9951, 0.5344, 0.8331], ["Dy", 0.6562, 0.1083, 0.6875], ["Dy", 0.6382, 0.5771, 0.7519], ["Dy", 0.0605, 0.8754, 0.8672], ["O", 0.9947, 0.0053, 0.9585], ["O", 0.8593, 0.2842, 0.9035], ["O", 0.7322, 0.9865, 0.7786], ["O", 0.5275, 0.0142, 0.8514], ["O", 0.3558, 0.184, 0.6591], ["O", 0.4972, 0.4981, 0.9577], ["Dy", 0.5699, 0.8422, 0.7461], ["Dy", 0.5123, 0.3177, 0.8075], ["Dy", 0.8355, 0.4115, 0.8689], ["O", 0.5234, 0.4984, 0.6566], ["O", 0.581, 0.704, 0.7822], ["O", 0.1138, 0.2782, 0.9008], ["Dy", 0.4412, 0.597, 0.6843], ["Zr", 0.0166, 0.3936, 0.8046], ["Dy", 0.806, 0.868, 0.6847], ["O", 0.8626, 0.2758, 0.7192], ["O", 0.5212, 0.0033, 0.9598], ["O", 0.8744, 0.2558, 0.8393], ["O", 0.4296, 0.7254, 0.8428], ["O", 0.2232, 0.0036, 0.715], ["O", 0.8398, 0.7007, 0.6575], ["Zr", 0.3047, 0.9452, 0.8037], ["Zr", 0.2483, 0.332, 0.8658], ["O", 0.6236, 0.8019, 0.6579], ["O", 0.3192, 0.6738, 0.6592], ["Dy", 0.4014, 0.5711, 0.8101], ["O", 0.4747, 0.9897, 0.6574], ["O", 0.3841, 0.3835, 0.7109], ["O", 0.0374, 0.6703, 0.8887], ["O", 0.9838, 0.0111, 0.7629], ["Zr", 0.1887, 0.6638, 0.7557], ["Zr", 0.6833, 0.1397, 0.9336], ["O", 0.71, 0.9981, 0.9057], ["Dy", 0.1312, 0.1121, 0.8026], ["O", 0.4202, 0.4122, 0.7772], ["O", 0.8468, 0.1691, 0.9604], ["O", 0.3735, 0.8479, 0.7714], ["Zr", 0.5616, 0.8627, 0.872], ["Dy", 0.6867, 0.0977, 0.8141], ["Dy", 0.9111, 0.6369, 0.8026], ["O", 0.1805, 0.3354, 0.6597], ["O", 0.0056, 0.9011, 0.8204], ["O", 0.8384, 0.2507, 0.7803], ["Dy", 0.1677, 0.1278, 0.9287], ["Zr", 0.9, 0.1397, 0.7492], ["O", 0.6816, 0.3079, 0.6593], ["O", 0.8402, 0.1613, 0.6589], ["O", 0.6093, 0.705, 0.7173], ["O", 0.2204, 0.5362, 0.7849], ["Dy", 0.1866, 0.1582, 0.6868], ["O", 0.5792, 0.2147, 0.7196], ["O", 0.1799, 0.311, 0.9594], ["O", 0.0074, 0.0114, 0.6599], ["O", 0.1191, 0.785, 0.7795], ["O", 0.322, 0.1222, 0.8276], ["O", 0.3444, 0.1578, 0.9566], ["O", 0.3938, 0.3176, 0.8942], ["O", 0.7657, 0.6595, 0.8356], ["Dy", 0.025, 0.3417, 0.939], ["O", 0.3011, 0.6008, 0.7272], ["O", 0.0779, 0.2337, 0.7197], ["O", 0.1011, 0.1626, 0.8482], ["O", 0.4676, 0.9233, 0.7146], ["O", 0.0038, 0.5201, 0.6607], ["Dy", 0.5425, 0.3505, 0.6854], ["O", 0.5161, 0.1228, 0.789], ["Dy", 0.788, 0.8441, 0.805], ["Dy", 0.4627, 0.6559, 0.936], ["Dy", 0.9432, 0.6248, 0.9337], ["O", 0.244, 0.0443, 0.773], ["O", 0.7403, 0.9534, 0.8432], ["Dy", 0.6205, 0.5415, 0.8697], ["O", 0.9857, 0.5138, 0.7706], ["O", 0.6262, 0.3338, 0.8497], ["O", 0.6856, 0.3123, 0.9588], ["O", 0.7587, 0.0001, 0.7184], ["O", 0.3784, 0.7815, 0.8991], ["O", 0.0017, 0.5025, 0.9597], ["O", 0.6009, 0.7076, 0.8951], ["Dy", 0.328, 0.9031, 0.933], ["Dy", 0.2567, 0.3958, 0.7465], ["O", 0.1186, 0.7122, 0.7183], ["Dy", 0.4335, 0.1325, 0.8702], ["Dy", 0.303, 0.8306, 0.684], ["O", 0.5352, 0.1538, 0.9114], ["O", 0.2397, 0.9986, 0.8976]]}, "definitions": "The barrier for holes is the channel's valence edge less the insulator's, and that for electrons is the insulator's conduction edge less the channel's. By our own rule, the glass's valence edge passes over one filled level for every 20 anions, which in oxides usually puts it 0.2 to 0.7 eV under the highest, and with nitrogen can put it further. Its conduction edge passes over up to as many empty levels that are spread over fewer than ten atoms.", "run_times": ["r²SCAN and HSE06 on the channel's crystal in our DFT code (4 atoms): 11 s on 16 vCPUs (Intel Xeon).", "melt, quench and vibrations of the glass with PET-MAD, 6 runs (104 atoms): 1,072 to 2,290 s each on 4 vCPUs (AMD EPYC, Intel Xeon).", "r²SCAN relaxation of the glass in our DFT code, 6 runs (104 atoms): 164 to 837 s each on 16 vCPUs (Intel Xeon).", "levels of the glass in our DFT code, once with HSE06 and twice with dielectric-dependent PBE0, 6 runs (104 atoms): 377 to 529 s each on 16 vCPUs (Intel Xeon).", "melt and quench of the insulator on the channel with PET-MAD, 10 runs (281 atoms): 565 to 1,528 s each on 16 vCPUs (AMD EPYC, Intel Xeon).", "r²SCAN relaxation of the stack in our DFT code, 10 runs (371 atoms): 270 to 709 s each on 16 vCPUs (AMD EPYC, Intel Xeon)."]}